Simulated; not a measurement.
{"formula": "MgVAsO6", "space_group": "P-31c", "property": "electric field gradients and quadrupole couplings", "method": {"name": "r²SCAN", "program": "dft", "known_error": "In our tests on 74 crystals, 83 quadrupole couplings of various elements lay typically 10% from the measured ones, and within 25% four times in five, though small ones can be far off."}, "notes": ["The gradients are for atoms at rest. Vzz is the tensor's principal value of largest size. A coupling is the size of eQVzz/h, for the isotope's tabulated quadrupole moment Q (Stone, IAEA, INDC(NDS)-0833, 2021).", "The remaining notes are on the crystal's structure and ground state.", "The gap in r²SCAN is typically 20 to 30% too narrow, by our tests."], "structure": {"cell": {"a": 4.832, "c": 9.005}, "sites": [["Mg", "2b", 0, 0, 0], ["V", "2c", "1/3", "2/3", 0.25], ["As", "2d", "2/3", "1/3", 0.25], ["O", "12i", 0.0072, 0.3657, 0.6378]], "relaxed_in": "r²SCAN", "starting_structure": "a calculated one from the Alexandria database"}, "values": {"sites": {"Mg": {"Vzz_1e21_V_per_m2": -0.098, "asymmetry": 0.0, "isotope": "25Mg", "quadrupole_coupling_size_MHz": 0.473, "highest_NQR_line_MHz": 0.142}, "V": {"Vzz_1e21_V_per_m2": 2.33, "asymmetry": 0.0, "isotope": "51V", "quadrupole_coupling_size_MHz": 2.93, "highest_NQR_line_MHz": 0.629}, "As": {"Vzz_1e21_V_per_m2": 0.135, "asymmetry": 0.0, "Vzz_axis": "along c", "isotope": "75As", "quadrupole_coupling_size_MHz": 1.02, "highest_NQR_line_MHz": 0.508}, "O": {"Vzz_1e21_V_per_m2": 7.09, "asymmetry": 0.63, "isotope": "17O", "quadrupole_coupling_size_MHz": 4.39, "highest_NQR_line_MHz": 1.23}}}, "ground_state": {"method": "r²SCAN", "program": "dft", "energy_above_hull_meV_per_atom": 82, "magnetic_order": "none"}, "notes_on_the_results": {"notes": ["By Löwdin's projections, As's p orbital along the axis of Vzz holds 0.65 electrons, and the two across it 0.66 each on average. These counts move charge from anions to cations, so they compare only between sites with like neighbours, and to about 0.03 electron. In our tests an imbalance of under 0.2 electron followed the gradient poorly."]}, "run_times": {"this_property": ["r²SCAN single point with electric field gradients (18 atoms, 256 k-points): 11 s on 4 vCPUs (AMD EPYC).", "r²SCAN single point (18 atoms, 256 k-points): 19 s on 4 vCPUs (AMD EPYC).", "Together these used 2.0 vCPU-minutes."]}}